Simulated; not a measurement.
{"formula": "V4FeNi5", "space_group": "P4/mmm", "property": "Bader charges", "method": {"name": "r²SCAN, with Bader's analysis of the density", "program": "our DFT code", "known_error": "In our tests on over 100 crystals, our DFT code's and VASP's mean charges of an element differed by 0.01 e in the median, and by about 0.3 e at most, in perchlorates, where our DFT code's match a calculation with all the electrons."}, "notes": ["Sites are numbered by element in the order of the structure's list, and are given only where an element's atoms differ by 0.05 e or more.", "A Bader charge is not an oxidation state: in a salt it's usually smaller, and in an alloy it also counts how the atoms share the space.", "Our own script averages the atoms' charges, and gives any maximum of the density on a bond between two like atoms of a non-metal or metalloid to those atoms.", "Electrons between the atoms, as in an electride, count as an atom's unless the density has a maximum there.", "The remaining notes are on the crystal's structure and ground state.", "r²SCAN puts the magnetic metals Cr, Fe and Co too low in energy beside many of their compounds, so one that has been made can seem unstable, most of all where that element is among its competing phases.", "r²SCAN can give a metal moments that are too large, or that the real one lacks, and can choose the wrong order."], "caution": "The crystal's structure or ground state is in some doubt; see the notes after the results.", "structure": {"cell": {"a": 2.5, "c": 18.395}, "sites": [["V", "2g", 0, 0, 0.1977], ["V", "2g", 0, 0, 0.3992], ["Fe", "1a", 0, 0, 0], ["Ni", "1d", 0.5, 0.5, 0.5], ["Ni", "2h", 0.5, 0.5, 0.0974], ["Ni", "2h", 0.5, 0.5, 0.2985]], "relaxed_in": "r²SCAN", "starting_structure": "a calculated one from the Alexandria database"}, "values": {"mean_charges_e": {"V": 0.8, "Fe": 0.3, "Ni": -0.7}, "charges_of_unlike_sites_e": {"Ni1": -0.79, "Ni2": -0.55, "Ni3": -0.79}, "mean_basin_volumes_Å3": {"V": 10.1, "Fe": 10.7, "Ni": 12.8}}, "ground_state": {"method": "r²SCAN", "program": "our DFT code", "energy_above_hull_meV_per_atom": 41, "magnetic_order": "antiferromagnetic", "kind_of_order_is_decided_in_this_method": false}, "notes_on_the_results": {"notes": ["The remaining notes are on the crystal's structure and ground state.", "The magnetic order is undecided, since the lowest states are too close to rank with confidence."]}, "run_times": {"this_property": ["Our DFT code, r²SCAN single point with Bader charges (20 atoms, 784 k-points, spin-polarised): 1.8 min on 16 vCPUs (Intel Xeon)."]}}